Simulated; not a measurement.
{"formula": "BiCd2HfO6", "space_group": "R3", "property": "relaxed structure and formation energy", "method": {"name": "r²SCAN", "program": "dft", "known_error": "On oxides and halides in our tests, it missed measured formation enthalpies by 0.07 eV per atom and volumes by 1% on average. Its competing phases and elements may have used any of our builds. Put on one zero, their energies agreed within 0.13 meV per atom in nine of ten, but about one magnetic run in fifty ended in another state."}, "notes": ["A learned potential took the relaxation's first steps, and DFT finished it. No distortion of lower symmetry was looked for, except any that an order of spins or orbitals brings, so the crystal may be unstable against one.", "The values with spin–orbit coupling rest on a further run, with no atom moved and the spins started along c. All the others leave it out. In our tests on four compounds of Pb, formation energies lay 0.12 eV per atom below measured enthalpies on average without the coupling, and 0.03 below with it.", "The hull is built from a list of measured and predicted phases of these elements, in the same method. Most of those were relaxed by a learned potential and then loosely by DFT, which in a few left the potential's cell as it was.", "In our tests the cohesive energies of 22 transition metals missed by 0.4 eV per atom on average, and a compound carries its elements' errors in proportion.", "Without spin–orbit coupling, which lowers free atoms of Tl, Pb, Bi and Po, the cohesive energy is too high.", "The states at the Fermi level are averaged over about 0.1 eV.", "A label such as Cd1 counts that element's sites, in the structure's order.", "Our list of phases has no other structure of this formula, so none was compared.", "Without a U, r²SCAN can turn an insulating oxide or halide with moments into a metal.", "r²SCAN can give a metal moments that are too large, or that the real one lacks, and can choose the wrong order."], "caution": "Some of these results are doubtful; see the notes after them.", "structure": {"cell": {"a": 5.664, "c": 14.729}, "sites": [["Bi", "3a", 0, 0, 0], ["Cd", "3a", 0, 0, 0.2232], ["Cd", "3a", 0, 0, 0.7232], ["Hf", "3a", 0, 0, 0.5012], ["O", "9b", 0.0057, 0.6244, 0.7676], ["O", "9b", 0.024, 0.2974, 0.5968]], "relaxed_in": "r²SCAN", "before_relaxation": {"source": "a calculated one from the Alexandria database", "space_group": "R3", "cell": {"a": 5.723, "c": 14.936}, "sites": [["Bi", "3a", 0, 0, 0], ["Cd", "3a", 0, 0, 0.2225], ["Cd", "3a", 0, 0, 0.7219], ["Hf", "3a", 0, 0, 0.5009], ["O", "9b", 0.0012, 0.621, 0.7655], ["O", "9b", 0.0273, 0.299, 0.5937]]}}, "values": {"formation_energy_eV_per_atom": -1.908, "energy_above_hull_meV_per_atom": 70, "cohesive_energy_eV_per_atom": 4.69, "band_gap_eV": 0.0, "states_at_fermi_level_per_eV_per_atom": 0.15, "unenhanced_sommerfeld_coefficient_mJ_per_K2_per_mol_of_atoms": 0.36, "density_g_per_cm3": 8.62, "volume_Å3_per_atom": 13.64, "magnetic_order": "ferromagnetic", "kind_of_order_is_decided_in_this_method": false, "net_moment_μB_per_formula_unit": 0.89, "formation_energy_with_spin_orbit_eV_per_atom": -1.856, "band_gap_with_spin_orbit_eV": 0.0, "states_at_fermi_level_with_spin_orbit_per_eV_per_atom": 0.15, "dimensions_of_bonding": 3, "is_polar": true, "nearest_neighbours_Å": {"Hf–O": 2.05, "Bi–O": 2.2, "Cd–O": 2.21}, "neighbours": {"Bi": "6 O (3 at 2.20 and 3 at 2.30 Å) [BiO₆ octahedron, angles 83 to 100°]", "Cd1": "6 O (3 at 2.21 and 3 at 2.51 Å) [CdO₆ octahedron, uneven bonds, angles 74 to 113°]", "Cd2": "6 O (3 at 2.24 and 3 at 2.47 Å) [CdO₆ octahedron, uneven bonds, angles 69 to 112°]", "Hf": "6 O (3 at 2.05 and 3 at 2.15 Å) [HfO₆ octahedron, angles 82 to 99°]", "O1": "1 Hf at 2.05 Å, 2 Cd at 2.24 and 2.51 Å and 1 Bi at 2.30 Å", "O2": "1 Hf at 2.15 Å, 1 Bi at 2.20 Å and 2 Cd at 2.21 and 2.47 Å"}, "shortest_distances_of_other_pairs_Å": {"Cd–Hf": 3.27, "Bi–Cd": 3.29}, "lowest_mixture_of_other_formulas": [{"formula": "Bi2Cd4O9", "space_group": "P-3c1", "share_of_atoms": 0.375, "formation_energy_eV_per_atom": -1.134, "structure_is_from": "Alexandria"}, {"formula": "HfO2", "space_group": "P2_1/c", "share_of_atoms": 0.3, "formation_energy_eV_per_atom": -3.802, "structure_is_from": "the Materials Project"}, {"formula": "Bi2CdO4", "space_group": "I4_1/amd", "share_of_atoms": 0.175, "formation_energy_eV_per_atom": -1.282, "structure_is_from": "the Materials Project"}, {"formula": "CdO", "space_group": "Fm-3m", "share_of_atoms": 0.15, "formation_energy_eV_per_atom": -1.257, "structure_is_from": "the Materials Project"}], "energy_above_that_mixture_meV_per_atom": 70}, "notes_on_the_results": {"notes": ["Through its 6 O, Bi shares a face with 1 Cd, edges with 3 Cd, and corners with 3 Cd and 6 Hf. Through its 6 O, Cd1 shares a face with 1 Bi, edges with 3 Hf, and corners with 3 Bi and 6 Cd (Cd–O–Cd 119 to 122°). Through its 6 O, Cd2 shares a face with 1 Hf, edges with 3 Bi, and corners with 6 Cd (Cd–O–Cd 119 to 122°) and 3 Hf. Through its 6 O, Hf shares a face with 1 Cd, edges with 3 Cd, and corners with 6 Bi and 3 Cd.", "The formation energy is relative to rhombohedral Bi, hcp Cd, hcp Hf and O₂ molecules.", "The magnetic order is undecided, since no order with opposed spins was tried.", "It has no gap, as the valence and conduction bands overlap, by at least 0.61 eV.", "With spin–orbit coupling it has no gap, as the valence and conduction bands, of both spins together, overlap by at least 0.60 eV. Without it there is none, as they overlap by at least 0.61 eV. The two overlaps come from different k-points, so a change in them needn't all be the coupling's.", "By the formula's charges, its Bi has a partly filled s shell, so in the real crystal those ions may split into two valences, and have no moments. In our tests the lowest forms of BaBiO₃, SrBiO₃ and BiO₂ had two Bi sites and no moments."]}, "run_times": {"relaxation_and_ground_state": ["The learned potential PET-MAD, first guess at the structure, which DFT may not use (10 atoms): 10 s on 4 vCPUs (AMD EPYC).", "r²SCAN single point, 4 runs (10 atoms): from 14 s (5×5×5 k-mesh, light settings) to 23 s (5×5×5 k-mesh, spin-polarised, light settings) on 4 vCPUs (Intel Xeon), summing to 73 s.", "r²SCAN single point, 2 runs (10 atoms, 9×9×9 k-mesh): 18 s and 38 s (spin-polarised) on 16 vCPUs (Intel Xeon).", "r²SCAN relaxation, 2 runs (10 atoms, 7×7×7 k-mesh, 6 steps): 17 s and 41 s (spin-polarised) on 16 vCPUs (Intel Xeon).", "r²SCAN single point with band energies, 4 runs (10 atoms, 9×9×9 k-mesh, spin-polarised): from 24 s (bands at 10 k-points) to 88 s (bands at 980 k-points) on 16 vCPUs (Intel Xeon), summing to 3.4 min.", "r²SCAN single point with density of states (10 atoms, 5×5×5 k-mesh, 10×10×10 k-mesh for the density of states, spin-polarised): 23 s on 16 vCPUs (Intel Xeon).", "r²SCAN+SOC single point with density of states (10 atoms, 5×5×5 k-mesh, 10×10×10 k-mesh for the density of states): 67 s on 16 vCPUs (Intel Xeon).", "r²SCAN+SOC single point with band energies (10 atoms, 5×5×5 k-mesh, bands at 16 k-points): 33 s on 16 vCPUs (Intel Xeon).", "Together these used 2.0 vCPU-hours."]}}